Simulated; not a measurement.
{"formula": "GdScO3", "space_group": "R-3", "property": "band gap and magnetic moments under pressure", "method": {"name": "r²SCAN, from cells of slightly less and more volume with the shape and atoms relaxed, at 0 K", "program": "dft", "known_error": "In our tests of r²SCAN on nine mostly stiff crystals without moments, the gap's dE/d ln V was on average 1.0 eV from the measured one and its dE/dP 7 meV per GPa, though a soft crystal's error per GPa can be many times that, and those tests say nothing of a magnet's slopes."}, "notes": ["The remaining notes are on the crystal's structure and ground state.", "The gap in r²SCAN is typically 20 to 30% too narrow, by our tests.", "r²SCAN can choose the wrong magnetic order, or give one to a crystal that really has none."], "caution": "Some of these results are doubtful; see the notes after them.", "values": {"gap_slope_with_pressure_meV_per_GPa": null, "gap_slope_with_log_volume_eV": null, "least_direct_gap_slope_with_log_volume_eV": -2.4, "log_moment_slope_with_log_volume": 0.02, "hydrostatic_bulk_modulus_GPa": 156}, "structure": {"cell": {"a": 5.583, "c": 14.856}, "sites": [["Gd", "6c", 0, 0, 0.1352], ["Sc", "6c", 0, 0, 0.3509], ["O", "18f", 0.0266, 0.3072, 0.2539]], "relaxed_in": "r²SCAN", "starting_structure": "a calculated one from the Open Quantum Materials Database"}, "ground_state": {"method": "r²SCAN", "program": "dft", "energy_above_hull_meV_per_atom": 73, "band_gap_eV": 4.75, "magnetic_order": "antiferromagnetic"}, "notes_on_the_results": {"notes": ["With 2% less and more volume (steps of 0.02 in ln V), and the shape and atoms relaxed, in the same magnetic order, the pressure changes by +3.22 and −3.02 GPa, which is a bulk modulus of 156 GPa. Each 1% of volume changes a by 0.25% and c by 0.50%.", "The r²SCAN gap changes by +29 meV when squeezed and by −38 meV when stretched. Those make no single slope. The squeezed side alone gives a dE/d ln V of −1.43 eV and the stretched side −1.91, and neither counts as a result.", "The least direct gap changes by +45 meV when squeezed and by −51 meV when stretched, so its dE/d ln V is −2.40 eV and its dE/dP is 15.4 meV per GPa.", "The integral of the spin density's size, which is 1.41 μB per atom, changes by −0.04% when squeezed and by +0.04% when stretched, so d ln m/d ln V is 0.02.", "The remaining notes are on the crystal's structure and ground state.", "The crystal lies 73 meV per atom above another structure of this formula, a measured one (COD 1539552) in space group Pnma."]}, "run_times": {"this_property": ["r²SCAN relaxation in a fixed cell, 5 runs (10 atoms, 7×7×7 k-mesh, spin-polarised): from 18 s (2 steps) to 32 s (4 steps) on 16 vCPUs (AMD EPYC), summing to 2.1 min.", "r²SCAN single point with band energies, 3 runs (10 atoms, 7×7×7 k-mesh, spin-polarised): from 13 s (bands at 57 k-points) to 26 s (bands at 48 k-points) on 16 vCPUs, summing to 53 s.", "Together these used 48 vCPU-minutes."]}}